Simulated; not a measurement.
{"title": "On bare rutile TiO₂(110), one Ti atom takes 1 CF₃COO", "sort": "removal by an acid", "process": "A model of a step in thermal atomic layer etching. Materials and reagents are varied systematically, so this pair needn't be a known or workable etch.", "surface": "bare rutile TiO₂(110). The reacting atom is one of the top Ti atoms, chosen for its low coordination. It starts with 5 O as neighbours.", "notation": "Each energy is that of its equation's right side less the left, so it's negative where energy is released. What isn't in square brackets is a gas.", "series": [{"series": "On oxides, a metal atom takes 1 CF₃COO", "what_changes": "the surface", "here": "bare rutile TiO₂(110)"}, {"series": "On the (110) face of a rutile dioxide, a metal atom takes 1 CF₃COO", "what_changes": "the compound", "here": "TiO₂"}, {"series": "On bare rutile TiO₂(110), one Ti atom takes 1 of an anionic ligand", "what_changes": "the ligand", "here": "CF₃COO"}, {"series": "On bare rutile TiO₂(110), one Ti atom takes one CF₃COO after another", "what_changes": "their number", "here": 1}], "method": {"slab": "The slab was cut from the bulk crystal, with 3 trilayers, of which the lowest is held. Its back has split water, which stands in for the crystal below. For this record DFT relaxed all but the 54 held atoms of the slab's 126 (Ti₃₆H₁₂O₇₈), in a periodic cell of 10.97 by 10.97 Å at 72° (1.15 nm²) that is 30 Å high.", "dft": "Plane-wave PAW DFT in our DFT code, with a cutoff of 570 eV (around which the plane waves fade out), the Γ point alone, Gaussian smearing of 0.02 eV and a dipole correction. Each gas is one molecule in a box, at the same cutoff. Structures were converged on r²SCAN+rVV10's own forces, to 0.03 eV/Å unless a doubt says otherwise, by our optimiser, in which a learned potential only chooses the next point. Each energy is then a single point with a search for lower electronic states, magnetic ones included. The values in HSE06-D3(BJ), rev-vdW-DF2, RPBE and ωB97M-V are such single points on r²SCAN+rVV10's structures, and not those methods' own minima or saddles. RPBE has no dispersion term, so can put a state that dispersion binds, as it does a large adsorbed molecule, far too high. VASP 6.6.1 repeated r²SCAN+rVV10's single points, with its own PAW datasets and a cutoff of 600 eV.", "search": "Each changed surface was searched with the potential PET-MAD-S 1.6, learned from r²SCAN without spin, with D3(BJ) added, in 432 relaxations from random starts, short hot dynamics, ligands placed anew, hops of anions and hops of protons. Only forms in which every ligand is whole and bonded to the reacting atom, and no other metal atom has moved by over 1.6 Å, were counted. Those counts include a deeper search, from new starts and with more moves of anions, for the surface with 1 CF₃COO on its Ti atom and 1 H on its O atoms. Molecules' shapes and spins were searched with the learned potential OrbMol-v2. DFT relaxed the lowest one or few of each, and its own lowest is given. A lower form may exist."}, "known_errors": ["This sort missed our check against whether acetylacetone etches oxide powders continuously, a little or not at all, which tests only an order. Over 9 cases, the energy of an atom's whole removal from one flat face in r²SCAN+rVV10 put 7 of 20 like pairs (35%) in the measured order, where the mark was 75% and chance gives 50%. So these energies alone don't tell which oxides an acid etches. No other acid was tested. Split afterwards, 4 of 6 pairs of one valence were right, but only 3 of the other 14. The likely reason is that these energies lack the entropy of the gas that is used up, and so favour a metal that takes more ligands.", "A search with twice the effort and another seed led DFT to a form of one of the changed surfaces over 0.1 eV lower in 11 of 46 repeated cases (by up to 1.33 eV). Those repeats were made without any deeper search. On halides, slabs with 1.5 to 2.1 times the atoms changed 12 cases' energies by 0.076 eV on average (2.1% of their mean size), and by at most 0.22. VASP, on the same structures and where it found the same total moments, changed 26 cases' energies by 0.035 eV on average (1.3% of their mean size), and by at most 0.18. A finer k-mesh changed 24 cases' energies by 0.007 eV on average (0.2% of their mean size), and by at most 0.08.", "With two or more ligands on the atom, one search alone can miss a far lower form. ", "Molecules and crystals passed our check of the changes between like cases, against measured or tabulated enthalpies, which include the vibrations that these energies lack. r²SCAN+rVV10's mean errors, with their shares of the enthalpies' mean size, were 0.17 eV (5%) for 19 sublimations of halides, 0.10 eV (9%) for 13 gaseous dimers and adducts, 0.31 eV (33%) for 9 gas reactions that each exchange two to four F for Cl (half of it from InF₃ alone) and 0.33 eV (35%) for 4 reactions that form gaseous acetylacetonates. In the first two groups its values mostly lie above the enthalpies. On r²SCAN+rVV10's structures the four shares were 4, 8, 50 and 52% in HSE06-D3(BJ); 11, 10, 39 and 46% in rev-vdW-DF2; 43, 42, 41 and 53% in RPBE; 4, 5, 35 and 24% in ωB97M-V.", "Energies are electronic ones, extrapolated to no smearing, with no zero-point, thermal or entropy terms and no spin–orbit coupling. They hold for this slab and coverage, and the slab's size wasn't varied for this case.", "These are differences between minima. No barrier was calculated, nor any decomposition of the ligands, and each gas is the one written molecule, though some would condense or form larger ones."], "doubts": ["Some of these results are doubtful; see the notes after them."], "values": [{"quantity": "energy to take up the last ligand from its acid", "definition": "[the starting surface] + CF₃COOH → [the surface with 1 CF₃COO on its Ti atom and 1 H on its O atoms]", "eV": {"r²SCAN+rVV10": -2.3, "HSE06-D3(BJ)": -2.25, "rev-vdW-DF2": -1.95, "RPBE": -0.8, "ωB97M-V": -2.35, "r²SCAN+rVV10 in VASP": -2.29}, "agreement": "The 4 methods with dispersion agree on the sign, and span 0.40 eV, or 17% of r²SCAN+rVV10's value. RPBE, without dispersion, has the same sign as r²SCAN+rVV10."}], "states": {"about": "All of these are r²SCAN+rVV10's, unless a key names another method. An atom's number is its place in the cell, and a bonded neighbour is any atom within about 1.3 times the sum of the covalent radii. A slab's gap and edges are those of the whole thin slab at its k-points, surface states and underside included, so they aren't the material's own. The dipole is the whole cell's, and is positive where its positive end is on top. Numbers differ from state to state. Positions are those of the reacting atom, its ligands and their bonded neighbours, or of the atoms around a vacancy, with the vacuum along +z.", "each": [{"state": "the starting surface", "formula": "Ti₃₆H₁₂O₇₈", "bonded_neighbours_Å": {"Ti98": "O86 1.79, O110 1.94, O109 1.94, O119 1.94, O118 1.94"}, "bonds_that_tie_it_to_the_surface_Å": {"Ti98": [1.79, 1.94, 1.94, 1.94, 1.94]}, "bader_charges_e": {"Ti98": 2.33}, "gap_eV": {"r²SCAN+rVV10": 2.27, "HSE06-D3(BJ)": 3.43}, "band_edges_from_the_vacuum_eV": {"r²SCAN+rVV10": {"highest_filled": -7.53, "lowest_empty": -5.26}, "HSE06-D3(BJ)": {"highest_filled": -8.27, "lowest_empty": -4.84}}, "dipole_e_Å": -0.52, "positions_Å": "O86 2.40 1.74 12.84; Ti98 2.40 1.73 14.64; O109 0.49 1.84 14.97; O110 2.87 3.58 14.97; O118 1.93 -0.13 14.95; O119 4.31 1.62 14.95"}, {"state": "the surface with 1 CF₃COO on its Ti atom and 1 H on its O atoms", "formula": "Ti₃₆C₂H₁₃O₈₀F₃", "other_starts_relaxed_by_dft_lie_higher_by_eV": [0.43, 0.49], "bonded_neighbours_Å": {"Ti98": "O109 1.91, O110 1.92, O86 1.94, O118 1.97, O119 1.98, O128 2.07", "H127": "O124 0.96"}, "bonds_that_tie_it_to_the_surface_Å": {"Ti98": [1.91, 1.92, 1.94, 1.97, 1.98]}, "ligands'_bonds_to_metal_atoms_Å": ["CF₃COO: O128–Ti98 2.07, O134–Ti97 2.07"], "rise_from_its_starting_place_Å": 0.15, "bader_charges_e": {"Ti98": 2.38, "O128": -1.21, "O134": -1.22, "sum over the ligands": -0.68}, "gap_eV": {"r²SCAN+rVV10": 2.25, "HSE06-D3(BJ)": 3.41}, "band_edges_from_the_vacuum_eV": {"r²SCAN+rVV10": {"highest_filled": -7.51, "lowest_empty": -5.25}, "HSE06-D3(BJ)": {"highest_filled": -8.26, "lowest_empty": -4.85}}, "dipole_e_Å": -0.5, "positions_Å": "O86 2.41 1.77 12.85; Ti97 0.04 -0.03 14.78; Ti98 2.37 1.78 14.79; O109 0.46 1.87 14.77; O110 2.88 3.62 14.93; O118 1.96 -0.15 14.73; O119 4.33 1.63 14.91; O124 1.92 -2.59 16.09; H127 1.70 -2.28 16.97; O128 2.15 1.50 16.82; C129 1.30 0.75 17.36; C130 1.46 0.50 18.88; F131 0.30 0.62 19.51; F132 1.89 -0.78 19.03; F133 2.34 1.31 19.44; O134 0.36 0.11 16.82"}, {"state": "CF₃COOH", "formula": "C₂HO₂F₃", "bonded_neighbours_Å": {"H1": "O2 0.97"}, "bader_charges_e": {"H1": 0.61, "O8": -1.18}}]}, "notes_on_the_results": {"doubts": ["Binding on this face swings with the number of layers. On the bare slab, split water is bound about 0.1 eV (8%) more strongly than the mean for six and seven layers, and NH₃ within 2% of it. The slab's highest filled level lies in its lower half, about 0.3 eV inside the upper half's gap."]}, "run_times": ["r²SCAN+rVV10 relaxation in our DFT code, with the learned potential PET-MAD choosing the steps, 4 runs (126 to 134 atoms): 57 to 219 s each on 16 vCPUs (AMD EPYC, Intel Xeon).", "r²SCAN+rVV10 single point in our DFT code, with a search for lower electronic states, 4 runs (126 to 134 atoms): 87 to 106 s each on 16 vCPUs (AMD EPYC).", "search for low forms with the learned potential PET-MAD and D3(BJ), 4 runs (129 to 134 atoms): 1,190 to 6,318 s each on 16 vCPUs (AMD EPYC).", "search for low forms with the learned potential PET-MAD and D3(BJ) (126 atoms): 2,694 s on 32 vCPUs (AMD EPYC).", "rev-vdW-DF2 single point in our DFT code, with a search for lower electronic states, 2 runs (126 to 134 atoms): 41 to 74 s each on 16 vCPUs (AMD EPYC, Intel Xeon).", "RPBE single point in our DFT code, with a search for lower electronic states, 2 runs (126 to 134 atoms): 26 to 75 s each on 16 vCPUs (AMD EPYC, Intel Xeon Platinum 8488C).", "HSE06-D3(BJ) single point in our DFT code, with a search for lower electronic states (126 atoms): 19 s on one H200.", "ωB97M-V single point in our DFT code, with a search for lower electronic states (126 atoms): 35 s on one H100.", "HSE06-D3(BJ) single point in our DFT code, with a search for lower electronic states (134 atoms): 416 s on 16 vCPUs (AMD EPYC).", "ωB97M-V single point in our DFT code, with a search for lower electronic states (134 atoms): 1,931 s on 16 vCPUs (Intel Xeon).", "search for a molecule's low forms with the learned potential OrbMol-v2 (8 atoms): 22 s on 8 vCPUs (AMD EPYC).", "r²SCAN+rVV10 relaxation of a molecule in our DFT code, with the learned potential OrbMol-v2 choosing the steps (8 atoms): 20 s on 16 vCPUs (AMD EPYC).", "r²SCAN+rVV10 single point of a molecule in our DFT code, with a search for lower electronic states (8 atoms): 38 s on 8 vCPUs (AMD EPYC).", "rev-vdW-DF2 single point of a molecule in our DFT code, with a search for lower electronic states (8 atoms): 27 s on 8 vCPUs (AMD EPYC).", "RPBE single point of a molecule in our DFT code, with a search for lower electronic states (8 atoms): 14 s on 8 vCPUs (AMD EPYC).", "HSE06-D3(BJ) single point of a molecule in our DFT code, with a search for lower electronic states (8 atoms): 15 s on one H200.", "ωB97M-V single point of a molecule in our DFT code, with a search for lower electronic states (8 atoms): 19 s on one H200."]}